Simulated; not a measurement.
{"formula": "Na4SnO4", "space_group": "P-1", "property": "electronic permittivity and Born charges", "method": {"name": "HSE06 perturbation theory, with the ions held, on the structure from r²SCAN", "program": "dft", "known_error": "In our tests of HSE06 on 19 crystals without moments, the electronic permittivity was typically 2% from the measured one, and at worst 35% too low."}, "notes": ["The indices and the reflectance, at normal incidence, hold well below the gap and above the vibrations, and the polarisability is by Clausius and Mossotti's relation. A single permittivity is a mean over directions, and the single index and the reflectance follow from the mean electronic permittivity. The principal indices are listed lowest first, and the birefringence is their spread.", "Tensors have x along a and y in the plane of a and b, and a Born tensor is that of the atom at its site's listed position, with a row for each direction of the field. An element's sites are numbered in the structure's order.", "The structure's stability wasn't tested in HSE06.", "The values leave out spin–orbit coupling.", "The remaining notes are on the crystal's structure and ground state.", "The gap in r²SCAN is typically 20 to 30% too narrow, by our tests."], "values": {"electronic_permittivity": 2.64, "refractive_index": 1.62, "principal_refractive_indices": [1.613, 1.619, 1.642], "birefringence": 0.029, "reflectance_below_the_gap": 0.057, "electronic_polarisability_Å3_per_formula_unit": 11.3, "electronic_permittivity_tensor": [[2.61, 0.01, 0.02], [0.01, 2.63, 0.02], [0.02, 0.02, 2.68]], "born_charges_e": [{"site": "Na1", "mean": 1.08, "tensor": [[1.19, -0.05, 0.09], [-0.1, 0.99, -0.01], [0.06, -0.04, 1.07]]}, {"site": "Na2", "mean": 1.03, "tensor": [[1.03, -0.06, 0.01], [-0.07, 1.07, 0.01], [-0.08, -0.04, 0.99]]}, {"site": "Na3", "mean": 1.02, "tensor": [[1.06, 0.02, -0.08], [0.02, 1.04, -0.05], [0.06, 0.05, 0.95]]}, {"site": "Na4", "mean": 0.99, "tensor": [[0.86, 0.12, -0.02], [0.16, 1.04, 0.07], [-0.05, 0.04, 1.06]]}, {"site": "Sn", "mean": 2.72, "tensor": [[2.59, 0, 0.01], [0.02, 2.68, 0.03], [0.02, 0.03, 2.89]]}, {"site": "O1", "mean": -1.69, "tensor": [[-1.9, -0.38, 0.15], [-0.39, -1.65, 0.07], [0.19, 0.13, -1.52]]}, {"site": "O2", "mean": -1.72, "tensor": [[-1.47, 0.13, -0.17], [0.2, -1.94, 0.36], [-0.12, 0.29, -1.75]]}, {"site": "O3", "mean": -1.72, "tensor": [[-1.78, 0.31, 0.23], [0.23, -1.64, -0.31], [0.21, -0.22, -1.75]]}, {"site": "O4", "mean": -1.7, "tensor": [[-1.58, -0.09, -0.24], [-0.08, -1.58, -0.17], [-0.3, -0.23, -1.94]]}]}, "structure": {"cell": {"a": 5.859, "b": 5.871, "c": 8.818, "alpha": 82.22, "beta": 71.16, "gamma": 68.53}, "sites": [["Na", "2i", 0.0195, 0.2644, 0.4359], ["Na", "2i", 0.112, 0.7205, 0.1956], ["Na", "2i", 0.255, 0.2433, 0.0076], ["Na", "2i", 0.4379, 0.2485, 0.596], ["Sn", "2i", 0.3405, 0.7212, 0.7648], ["O", "2i", 0.1244, 0.517, 0.8045], ["O", "2i", 0.2012, 0.986, 0.6201], ["O", "2i", 0.3221, 0.4797, 0.372], ["O", "2i", 0.3506, 0.8401, 0.9573]], "relaxed_in": "r²SCAN", "starting_structure": "a measured one from the Crystallography Open Database"}, "ground_state": {"method": "r²SCAN", "program": "dft", "energy_above_hull_meV_per_atom": 26, "magnetic_order": "none"}, "run_times": {"this_property": ["HSE06 single point (18 atoms, 18 k-points): 19 s on 16 vCPUs (Intel Xeon).", "HSE06 DFPT permittivity and Born charges with their ground state (18 atoms, 18 k-points, further k-points of its own for the field's response): 65 s on 16 vCPUs (AMD EPYC).", "Together these used 22 vCPU-minutes."]}}